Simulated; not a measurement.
{"formula": "Ag(NH3)Br", "space_group": "P2_1/m", "property": "spin–orbit splittings at the band edges", "method": {"name": "r²SCAN with spin–orbit coupling", "program": "dft", "known_error": "In our tests on 11 semiconductors with no atom heavier than tellurium, r²SCAN's split-off energies were typically 5% under the measured ones (in Carrier and Wei, arXiv:cond-mat/0403409), while its gaps are usually too narrow, and its spin splittings have had only one test against measurement (Sakano et al., arXiv:1205.3005)."}, "notes": ["The bands, and so the gap, were made self-consistent with spin–orbit coupling, with no atom moved.", "The crystal has an inversion, which with time reversal keeps every level twofold, so no band's spins are split.", "Coordinates of k are in the reciprocal axes of the conventional cell.", "The remaining notes are on the crystal's structure and ground state.", "r²SCAN+rVV10 puts Cu's and Ag's filled d levels too high, so such a compound's gap is typically 0.6 to 1.1 eV too narrow, and can close."], "structure": {"cell": {"a": 4.172, "b": 5.734, "c": 6.741, "beta": 96.37}, "sites": [["Ag", "2e", 0.1591, 0.25, 0.0269], ["N", "2e", 0.9575, 0.25, 0.3127], ["H", "2e", 0.1343, 0.25, 0.4298], ["H", "4f", 0.1835, 0.607, 0.674], ["Br", "2e", 0.5394, 0.25, 0.7561]], "relaxed_in": "r²SCAN+rVV10", "starting_structure": "a measured one from the Crystallography Open Database"}, "values": {"r²SCAN_gap_without_the_coupling_eV": 2.72, "r²SCAN_gap_with_the_coupling_eV": 2.71, "valence_top_at": "near k = (0.11, 0.39, −0.27)", "conduction_bottom_at": "Γ", "valence_spin_splitting_meV": 0, "valence_spin_splitting_coefficient_α_eV_Å": 0, "conduction_spin_splitting_meV": 0, "conduction_spin_splitting_coefficient_α_eV_Å": 0}, "ground_state": {"method": "r²SCAN+rVV10", "program": "dft", "energy_above_hull_meV_per_atom": 64, "magnetic_order": "none"}, "notes_on_the_results": {"notes": ["Without the coupling, neither edge is a threefold level that lies clear of the other bands, so no split-off energy is given."]}, "run_times": {"this_property": ["r²SCAN single point, 2 runs (12 atoms): 8 s (60 k-points) and 14 s (270 k-points) on 4 vCPUs (AMD EPYC).", "r²SCAN single point with band energies (12 atoms, 60 k-points, bands at 128 k-points): 7 s on 16 vCPUs (AMD EPYC).", "r²SCAN single point with band energies, 2 runs (12 atoms, 60 k-points): 7 s (bands at 15 k-points) and 8 s (bands at 20 k-points) on 4 vCPUs (AMD EPYC).", "r²SCAN+SOC single point with band energies (12 atoms, 60 k-points, with a search for the band edges over many further k-points): 9 s on 16 vCPUs (AMD EPYC).", "Together these used 6.7 vCPU-minutes."]}}